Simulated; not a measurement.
{"formula": "IrPS", "space_group": "P2_13", "property": "Bader charges", "method": {"name": "r²SCAN, with Bader's analysis of the density", "program": "our DFT code", "known_error": "In our tests on over 100 crystals, our DFT code's and VASP's mean charges of an element differed by 0.01 e in the median, and by about 0.3 e at most, in perchlorates, where our DFT code's match a calculation with all the electrons."}, "notes": ["A Bader charge is not an oxidation state: in a salt it's usually smaller, and in an alloy it also counts how the atoms share the space.", "Our own script averages the atoms' charges, and gives any maximum of the density on a bond between two like atoms of a non-metal or metalloid to those atoms.", "The values leave out spin–orbit coupling.", "The remaining notes are on the crystal's structure and ground state.", "The gap in r²SCAN is typically 20 to 30% too narrow, by our tests."], "values": {"mean_charges_e": {"Ir": 0.2, "P": 0.34, "S": -0.53}, "mean_basin_volumes_Å3": {"Ir": 16.2, "P": 13.4, "S": 15.9}}, "structure": {"cell": {"a": 5.667}, "sites": [["Ir", "4a", 0.2562, 0.2562, 0.2562], ["P", "4a", 0.8616, 0.8616, 0.8616], ["S", "4a", 0.64, 0.64, 0.64]], "relaxed_in": "r²SCAN", "starting_structure": "a calculated one from the Materials Project"}, "ground_state": {"method": "r²SCAN", "program": "our DFT code", "energy_above_hull_meV_per_atom": 14, "magnetic_order": "none"}, "notes_on_the_results": {"notes": ["The remaining notes are on the crystal's structure and ground state.", "The crystal lies 14 meV per atom above another structure of this formula, one built by analogy with a form of IrSbS, in space group Pca2_1."]}, "run_times": {"this_property": ["Our DFT code, r²SCAN single point with Bader charges (12 atoms, 250 k-points): 20 s on 4 vCPUs (AMD EPYC)."]}}